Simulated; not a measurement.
{"series": "The ions of RhMe₂₋ₙFₙ, in the gas", "what_changes": "the number of Me ligands that F replaces, n", "about": "These values are gathered from the members' own records, and the series may have further members that aren't given here. A pair of members is compared in the methods that have both. The methods disagree on it if two put it in opposite orders, each by more than any stated margin, and it's otherwise too close to tell if one is within that margin. Signs are counted likewise. A percentage is null where the mean size is within the margin. Agreement between methods doesn't show that they're right.", "quantities": [{"quantity": "the vertical ionisation energy, in eV", "methods_and_checks": ["Single points in PySCF, in a triple-zeta basis with diffuse functions (quadruple zeta for CCSD(T)), on ωB97X-D3(BJ) structures, with a shared spin–orbit shift and, unless the value is vertical, zero-point energy. A member may never have been made. The check that follows covers only the members that are marked as within it. On 24 measured vertical ionisation energies of transition metals' compounds (d⁰ and d¹⁰ halides and oxides, metallocenes and two carbonyls), ωB97M-V is off by a mean of 0.22 eV (2.3%), which passes the limit of 5% that was set beforehand, as do its trends."], "members": [{"member": "RhMe2", "ωB97M-V": 8.08, "PBE0-D3(BJ)": 7.98, "r²SCAN-D4": 7.93, "B2GP-PLYP-D3(BJ)": 8.07, "CCSD(T)": 8.07}, {"member": "RhMeF", "note": "In the reference determinant of B2GP-PLYP-D3(BJ), RhMeF⁺ at the neutral's structure is a mixture of spins (⟨S²⟩ is 2.19, against 2.00 for a pure triplet), which makes B2GP-PLYP-D3(BJ) less sure.", "ωB97M-V": 9.07, "PBE0-D3(BJ)": 8.97, "r²SCAN-D4": 8.81, "B2GP-PLYP-D3(BJ)": 9.19, "CCSD(T)": 9.05}, {"member": "RhF2", "ωB97M-V": 11.05, "PBE0-D3(BJ)": 10.96, "r²SCAN-D4": 10.67, "B2GP-PLYP-D3(BJ)": 10.99, "CCSD(T)": 11.04}], "agreement": {"margin": 0.05, "all methods": {"on_each_member's_sign": {"agree": 3, "disagree": 0}, "on_each_pair's_order": {"agree": 3, "disagree": 0}}, "PBE0-D3(BJ) against ωB97M-V": {"on_each_member's_sign": {"agree": 3, "disagree": 0}, "on_each_pair's_order": {"agree": 3, "disagree": 0}, "mean_difference": -0.0967, "mean_absolute_difference_as_percent_of_the_mean_size": 1.0, "mean_absolute_difference_in_changes_between_members_as_percent_of_their_mean_size": 0.3}, "r²SCAN-D4 against ωB97M-V": {"on_each_member's_sign": {"agree": 3, "disagree": 0}, "on_each_pair's_order": {"agree": 3, "disagree": 0}, "mean_difference": -0.263, "mean_absolute_difference_as_percent_of_the_mean_size": 2.8, "mean_absolute_difference_in_changes_between_members_as_percent_of_their_mean_size": 7.7}, "B2GP-PLYP-D3(BJ) against ωB97M-V": {"on_each_member's_sign": {"agree": 3, "disagree": 0}, "on_each_pair's_order": {"agree": 3, "disagree": 0}, "mean_difference": 0.0167, "mean_absolute_difference_as_percent_of_the_mean_size": 0.7, "mean_absolute_difference_in_changes_between_members_as_percent_of_their_mean_size": 6.1}, "CCSD(T) against ωB97M-V": {"on_each_member's_sign": {"agree": 3, "disagree": 0}, "on_each_pair's_order": {"agree": 3, "disagree": 0}, "mean_difference": -0.0133, "mean_absolute_difference_as_percent_of_the_mean_size": 0.1, "mean_absolute_difference_in_changes_between_members_as_percent_of_their_mean_size": 0.3}}}, {"quantity": "the adiabatic ionisation energy, in eV", "methods_and_checks": ["Single points in PySCF, in a triple-zeta basis with diffuse functions (quadruple zeta for CCSD(T)), on ωB97X-D3(BJ) structures, with a shared spin–orbit shift and, unless the value is vertical, zero-point energy. A member may never have been made. Each ion has the lowest form that any start reached. Other isomers weren't searched for, and may lie lower. The check that follows covers only the members that are marked as within it. On 23 measured adiabatic ionisation energies of transition metals' compounds (small oxides, carbonyls, Cp compounds and three monofluorides), ωB97M-V is off by a mean of 0.22 eV (2.9%), which passes the limit of 5% that was set beforehand, as do its trends."], "members": [{"member": "RhMe2", "note": "The methods disagree on the spin of RhMe2⁺: the singlet is lower in ωB97M-V, by up to 0.06 eV. The relaxed RhMe2⁺ is taken as the triplet in every method.", "ωB97M-V": 8.02, "PBE0-D3(BJ)": 7.9, "r²SCAN-D4": 7.83, "B2GP-PLYP-D3(BJ)": 7.97, "CCSD(T)": 7.98}, {"member": "RhMeF", "ωB97M-V": 8.95, "PBE0-D3(BJ)": 8.82, "r²SCAN-D4": 8.67, "B2GP-PLYP-D3(BJ)": 9.0, "CCSD(T)": 8.89}, {"member": "RhF2", "ωB97M-V": 10.78, "PBE0-D3(BJ)": 10.69, "r²SCAN-D4": 10.5, "B2GP-PLYP-D3(BJ)": 10.76, "CCSD(T)": 10.82}], "agreement": {"margin": 0.05, "all methods": {"on_each_member's_sign": {"agree": 3, "disagree": 0}, "on_each_pair's_order": {"agree": 3, "disagree": 0}}, "PBE0-D3(BJ) against ωB97M-V": {"on_each_member's_sign": {"agree": 3, "disagree": 0}, "on_each_pair's_order": {"agree": 3, "disagree": 0}, "mean_difference": -0.113, "mean_absolute_difference_as_percent_of_the_mean_size": 1.2, "mean_absolute_difference_in_changes_between_members_as_percent_of_their_mean_size": 1.4}, "r²SCAN-D4 against ωB97M-V": {"on_each_member's_sign": {"agree": 3, "disagree": 0}, "on_each_pair's_order": {"agree": 3, "disagree": 0}, "mean_difference": -0.25, "mean_absolute_difference_as_percent_of_the_mean_size": 2.7, "mean_absolute_difference_in_changes_between_members_as_percent_of_their_mean_size": 3.3}, "B2GP-PLYP-D3(BJ) against ωB97M-V": {"on_each_member's_sign": {"agree": 3, "disagree": 0}, "on_each_pair's_order": {"agree": 3, "disagree": 0}, "mean_difference": -0.00667, "mean_absolute_difference_as_percent_of_the_mean_size": 0.4, "mean_absolute_difference_in_changes_between_members_as_percent_of_their_mean_size": 3.6}, "CCSD(T) against ωB97M-V": {"on_each_member's_sign": {"agree": 3, "disagree": 0}, "on_each_pair's_order": {"agree": 3, "disagree": 0}, "mean_difference": -0.02, "mean_absolute_difference_as_percent_of_the_mean_size": 0.5, "mean_absolute_difference_in_changes_between_members_as_percent_of_their_mean_size": 3.6}}}, {"quantity": "the adiabatic electron affinity, in eV", "methods_and_checks": ["Single points in PySCF, in a triple-zeta basis with diffuse functions (quadruple zeta for CCSD(T)), on ωB97X-D3(BJ) structures, with a shared spin–orbit shift and, unless the value is vertical, zero-point energy. A member may never have been made. Each ion has the lowest form that any start reached. Other isomers weren't searched for, and may lie lower. The check that follows covers only the members that are marked as within it. On 36 measured adiabatic electron affinities of transition metals' compounds (mostly oxides and carbonyls, with only two halides), ωB97M-V is off by a mean of 0.20 eV (9.8%), which passes the limit of 12% that was set beforehand, as do its trends."], "members": [{"member": "RhMe2", "ωB97M-V": 0.83, "PBE0-D3(BJ)": 0.82, "r²SCAN-D4": 0.97, "B2GP-PLYP-D3(BJ)": 1.08, "CCSD(T)": 1.09}, {"member": "RhMeF", "ωB97M-V": 2.02, "PBE0-D3(BJ)": 1.95, "r²SCAN-D4": 1.98, "B2GP-PLYP-D3(BJ)": 2.08, "CCSD(T)": 2.15}, {"member": "RhF2", "ωB97M-V": 2.51, "PBE0-D3(BJ)": 2.42, "r²SCAN-D4": 2.56, "B2GP-PLYP-D3(BJ)": 2.64, "CCSD(T)": 2.66}], "agreement": {"margin": 0.05, "all methods": {"on_each_member's_sign": {"agree": 3, "disagree": 0}, "on_each_pair's_order": {"agree": 3, "disagree": 0}}, "PBE0-D3(BJ) against ωB97M-V": {"on_each_member's_sign": {"agree": 3, "disagree": 0}, "on_each_pair's_order": {"agree": 3, "disagree": 0}, "mean_difference": -0.0567, "mean_absolute_difference_as_percent_of_the_mean_size": 3.2, "mean_absolute_difference_in_changes_between_members_as_percent_of_their_mean_size": 4.8}, "r²SCAN-D4 against ωB97M-V": {"on_each_member's_sign": {"agree": 3, "disagree": 0}, "on_each_pair's_order": {"agree": 3, "disagree": 0}, "mean_difference": 0.05, "mean_absolute_difference_as_percent_of_the_mean_size": 4.3, "mean_absolute_difference_in_changes_between_members_as_percent_of_their_mean_size": 10.7}, "B2GP-PLYP-D3(BJ) against ωB97M-V": {"on_each_member's_sign": {"agree": 3, "disagree": 0}, "on_each_pair's_order": {"agree": 3, "disagree": 0}, "mean_difference": 0.147, "mean_absolute_difference_as_percent_of_the_mean_size": 8.2, "mean_absolute_difference_in_changes_between_members_as_percent_of_their_mean_size": 11.3}, "CCSD(T) against ωB97M-V": {"on_each_member's_sign": {"agree": 3, "disagree": 0}, "on_each_pair's_order": {"agree": 3, "disagree": 0}, "mean_difference": 0.18, "mean_absolute_difference_as_percent_of_the_mean_size": 10.1, "mean_absolute_difference_in_changes_between_members_as_percent_of_their_mean_size": 7.7}}}, {"quantity": "the peak of the total cross section for ionisation by electrons, in Å²", "methods_and_checks": ["The binary-encounter-Bethe (BEB) model, on PySCF's Hartree–Fock orbitals with its threshold moved to DFT's ionisation energy, or on G₀W₀'s levels from ωB97X-D3(BJ). Both have core potentials beyond Ne. On 1 measured peak cross section of a transition metal's compound, BEB on Hartree–Fock's levels is off by 0.30 Å² (2.0%), but that is too few to judge."], "members": [{"member": "RhMe2", "BEB on Hartree–Fock's levels": 12.4, "BEB on G₀W₀'s levels": 14.7}, {"member": "RhMeF", "BEB on Hartree–Fock's levels": 9.21, "BEB on G₀W₀'s levels": 11.2}, {"member": "RhF2", "BEB on Hartree–Fock's levels": 6.24, "BEB on G₀W₀'s levels": 7.81}], "agreement": {"BEB on G₀W₀'s levels against BEB on Hartree–Fock's levels": {"on_each_member's_sign": {"agree": 3, "disagree": 0}, "on_each_pair's_order": {"agree": 3, "disagree": 0}, "mean_difference": 1.95, "mean_absolute_difference_as_percent_of_the_mean_size": 21.0, "mean_absolute_difference_in_changes_between_members_as_percent_of_their_mean_size": 11.9}}}, {"quantity": "the mean static electronic polarisability, in Å³", "methods_and_checks": ["ωB97M-V without its VV10 term, in PySCF, with all electrons in x2c-TZVPPall and diffuse functions. The polarisability is the electronic part alone, from the dipole in small static fields. The check that follows covers only the members that are marked as within it. On 16 measured polarisabilities (of hydrides, halides, three metallocenes and OsO4), ωB97M-V is off by a mean of 0.31 Å³ (3.6%), which passes the limit of 6% that was set beforehand, as do its trends."], "members": [{"member": "RhMe2", "ωB97M-V": 10.1}, {"member": "RhMeF", "ωB97M-V": 7.25}, {"member": "RhF2", "ωB97M-V": 4.5}]}]}